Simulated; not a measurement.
{"formula": "Y2Mg3", "space_group": "P4/mmm", "property": "relaxed structure and formation energy", "method": {"name": "r²SCAN", "program": "dft", "known_error": "On alloys and other crystals with few anions or none in our tests, it missed measured formation enthalpies by 0.05 eV per atom and volumes by 1.5% on average. Its competing phases and elements may have used any of our builds. Put on one zero, their energies agreed within 0.13 meV per atom in nine of ten, but about one magnetic run in fifty ended in another state."}, "notes": ["A learned potential took the relaxation's first steps, and DFT finished it. No distortion of lower symmetry was looked for, except any that an order of spins or orbitals brings, so the crystal may be unstable against one.", "The hull is built from a list of measured and predicted phases of these elements, in the same method. Most of those were relaxed by a learned potential and then loosely by DFT, which in a few left the potential's cell as it was.", "In our tests the cohesive energies of 22 transition metals missed by 0.4 eV per atom on average, and a compound carries its elements' errors in proportion.", "The states at the Fermi level are averaged over about 0.1 eV.", "A label such as Y1 counts that element's sites, in the structure's order.", "The formation energy is relative to hcp Y (ferromagnetic in r²SCAN, unlike the real metal; the moments lower that metal by about 40 meV per Y atom) and hcp Mg.", "Our list of phases has no other structure of this formula, so none was compared."], "caution": "Some of these results are doubtful; see the notes after them.", "values": {"formation_energy_eV_per_atom": -0.09, "energy_above_hull_meV_per_atom": 20, "cohesive_energy_eV_per_atom": 2.76, "band_gap_eV": 0.0, "states_at_fermi_level_per_eV_per_atom": 0.58, "unenhanced_sommerfeld_coefficient_mJ_per_K2_per_mol_of_atoms": 1.36, "density_g_per_cm3": 3.12, "volume_Å3_per_atom": 26.68, "magnetic_order": "ferrimagnetic", "kind_of_order_is_decided_in_this_method": false, "net_moment_μB_per_formula_unit": 0.02, "dimensions_of_bonding": 3, "is_polar": false, "nearest_neighbours_Å": {"Mg–Mg": 3.14, "Y–Mg": 3.27}, "neighbours": {"Y1": "9 Mg (4 at 3.27, 4 at 3.34 and 1 at 3.72 Å) and 5 Y (4 at 3.75 and 1 at 3.82 Å)", "Y2": "8 Mg (4 at 3.27 and 4 at 3.29 Å) and 6 Y (4 at 3.75, 1 at 3.82 and 1 at 3.91 Å)", "Mg1": "8 Mg at 3.14 Å and 2 Y at 3.72 Å", "Mg2": "8 Y at 3.29 Å", "Mg3": "5 Mg (4 at 3.14 and 1 at 3.38 Å) and 4 Y at 3.34 Å", "Mg4": "8 Y at 3.27 Å"}, "lowest_mixture_of_other_formulas": [{"formula": "YMg2", "space_group": "P6_3/mmc", "share_of_atoms": 0.6, "formation_energy_eV_per_atom": -0.108, "structure_is_from": "the Materials Project"}, {"formula": "YMg", "space_group": "Pm-3m", "share_of_atoms": 0.4, "formation_energy_eV_per_atom": -0.112, "structure_is_from": "the Materials Project"}], "energy_above_that_mixture_meV_per_atom": 20}, "structure": {"cell": {"a": 3.75, "c": 18.975}, "sites": [["Y", "2g", 0, 0, 0.1958], ["Y", "2g", 0, 0, 0.3971], ["Mg", "1a", 0, 0, 0], ["Mg", "1d", 0.5, 0.5, 0.5], ["Mg", "2h", 0.5, 0.5, 0.089], ["Mg", "2h", 0.5, 0.5, 0.2963]], "relaxed_in": "r²SCAN", "before_relaxation": {"source": "a calculated one from the Alexandria database", "space_group": "P4/mmm", "cell": {"a": 3.763, "c": 18.753}, "sites": [["Y", "2g", 0, 0, 0.1961], ["Y", "2g", 0, 0, 0.3971], ["Mg", "1a", 0, 0, 0], ["Mg", "1d", 0.5, 0.5, 0.5], ["Mg", "2h", 0.5, 0.5, 0.0894], ["Mg", "2h", 0.5, 0.5, 0.2961]]}}, "notes_on_the_results": {"notes": ["The relaxed crystal is itself among the listed phases, one from Alexandria.", "The magnetic order is undecided, since a rougher run with opposed spins, which are slight within the atomic spheres, ended near or below parallel spins and wasn't followed up. DFT often gives a metal weak moments that the real one lacks, so this one's may not be real."]}, "run_times": {"relaxation_and_ground_state": ["The learned potential PET-MAD, first guess at the structure, which DFT may not use (10 atoms): 13 s on 4 vCPUs (Intel Xeon).", "r²SCAN single point, 9 runs (10 atoms): from 8 s (128 k-points, light settings) to 32 s (128 k-points, spin-polarised, light settings) on 4 vCPUs (AMD EPYC), summing to 2.7 min.", "r²SCAN single point, 3 runs (spin-polarised): from 8 s (20 atoms, 64 k-points, light settings) to 20 s (10 atoms, 507 k-points) on 16 vCPUs (AMD EPYC), summing to 36 s.", "r²SCAN relaxation, 3 runs (10 atoms): from 8 s (144 k-points, 4 steps) to 14 s (144 k-points, spin-polarised, 5 steps) on 16 vCPUs (AMD EPYC), summing to 33 s.", "r²SCAN single point with band energies (10 atoms, 507 k-points, bands at 100 k-points, spin-polarised): 25 s on 16 vCPUs (AMD EPYC).", "Together these used 37 vCPU-minutes."]}}